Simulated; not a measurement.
{"formula": "Nb2NiTe6", "space_group": "C2/m", "property": "one free layer's structure and bands, and the energy to peel it off the crystal", "method": {"name": "r²SCAN+rVV10", "program": "dft", "known_error": "In our tests its exfoliation energies lay within the wide scatter of measurements for three crystals and 35% under the one measurement for a fourth, and of gapless layers only graphene has been compared, whose work function it put 0.3 eV too low."}, "notes": ["The layer's values leave out spin–orbit coupling.", "The shortest contact between the crystal's layers is Te–Te.", "The layer was relaxed with about 14 Å of vacuum between its images, keeping its symmetry, and wasn't tested for distortions or unstable vibrations. Its cell is converged to about 0.3% by its stress, with any steps made between relaxations in fixed cells.", "The space group and the ground state are the bulk crystal's, as are the sizes of the errors in the later notes, though their warnings about the method hold for the layer too."], "caution": "Some of these results are doubtful; see the notes after them.", "values": {"exfoliation_energy_meV_per_Å2": 21.9, "exfoliation_energy_meV_per_atom": 87, "layer_band_gap_eV": 0.0, "layer_states_at_fermi_level_per_eV_per_atom": 0.28, "layer_band_overlap_eV": 0.48, "layer_work_function_eV": 4.86, "layer_magnetic_order": "none", "layer_thickness_between_outermost_nuclei_Å": 4.09, "layer_strain_when_freed_percent": {"least": -5.5, "greatest": 4.4}, "layer_spacing_in_the_crystal_Å": 6.79, "shortest_contact_between_layers_Å": 3.77}, "structure": {"free_layer": {"layer_group_in_its_standard_setting": "p-1", "cell": {"a": 3.584, "b": 10.212, "gamma": 105.72}, "columns": ["element", "x", "y", "height_Å"], "atoms": [["Ni", 0.0, 0.0, 0.0], ["Nb", 0.4274, 0.7136, -0.445], ["Nb", 0.5726, 0.2864, 0.445], ["Te", 0.0323, 0.8613, -2.045], ["Te", 0.0196, 0.1957, -1.534], ["Te", 0.7634, 0.5144, -1.477], ["Te", 0.2366, 0.4856, 1.477], ["Te", 0.9804, 0.8043, 1.534], ["Te", 0.9677, 0.1387, 2.045]], "relaxed_in": "r²SCAN+rVV10"}, "bulk_crystal": {"cell": {"a": 13.74, "b": 3.591, "c": 11.188, "beta": 118.6}, "sites": [["Ni", "2a", 0, 0, 0], ["Nb", "4i", 0.3296, 0, 0.7187], ["Te", "4i", -0.0043, 0, 0.2224], ["Te", "4i", 0.2068, 0, 0.1154], ["Te", "4i", 0.3385, 0, 0.461]], "relaxed_in": "r²SCAN+rVV10", "starting_structure": "a guess, made by putting other elements into a structure that a learned potential had relaxed, and scaling its cell"}}, "ground_state": {"method": "r²SCAN+rVV10", "program": "dft", "energy_above_hull_meV_per_atom": 45, "magnetic_order": "none"}, "notes_on_the_results": {"notes": ["The layer's bands overlap only slightly, and the method makes gaps too narrow, so the real layer may have one."]}, "run_times": {"this_property": ["r²SCAN+rVV10 single point, 15 runs (9 atoms): from 15 s (96 k-points, cell with vacuum) to 49 s (960 k-points) on 16 vCPUs, summing to 8.6 min.", "r²SCAN+rVV10 relaxation in a fixed cell, 11 runs (9 atoms, 96 k-points, cell with vacuum): from 17 s (4 steps) to 32 s (6 steps) on 16 vCPUs (AMD EPYC), summing to 4.3 min.", "r²SCAN+rVV10 single point with band energies, 3 runs (9 atoms, 96 k-points, cell with vacuum): from 16 s (bands at 17 k-points) to 28 s (bands at 200 k-points) on 16 vCPUs (AMD EPYC), summing to 68 s.", "Together these used 3.7 vCPU-hours."]}}